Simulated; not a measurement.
{"formula": "BaNp4O12", "space_group": "C2/m", "property": "band gap", "method": {"name": "HSE06, without phonons or spin–orbit coupling", "program": "dft", "known_error": "We have no test on such magnets, and in our tests on four magnetic dioxides of actinides HSE06 missed the measured gap by 0.3 eV on average."}, "notes": ["Whether the gap is direct is left open, since the calculated cell is nearly 4 copies of a smaller one, whose bands it folds together.", "HSE06 with spin–orbit coupling isn't set up here for magnets.", "Spin–orbit coupling, which is left out, splits a partly filled f shell, and may change this gap markedly.", "The remaining notes are on the crystal's structure and ground state.", "A partly filled 5f shell has several states in r²SCAN, and a calculation can end in one that is up to 0.1 eV per atom above the lowest, with another gap and another ranking of the magnetic orders. An order of the 5f electrons can distort a crystal far more here than it really does: in our tests it strained a cubic one by 3.5%.", "The ground state's moments on neptunium are the spins alone, without the orbital moments that spin–orbit coupling brings. The real moments on neptunium, and their order, may be quite different, or they may vanish.", "r²SCAN can give a metal moments that are too large, or that the real one lacks, and can choose the wrong order."], "caution": "Some of these results are doubtful; see the notes after them.", "values": {"band_gap_eV": 2.01, "gap_type": null, "least_direct_gap_eV": null, "band_gap_with_spin_orbit_eV": null}, "structure": {"cell": {"a": 8.46, "b": 11.847, "c": 7.277, "beta": 125.06}, "sites": [["Ba", "2a", 0, 0, 0], ["Np", "2c", 0, 0, 0.5], ["Np", "2d", 0, 0.5, 0.5], ["Np", "4e", 0.25, 0.25, 0], ["O", "4g", 0, 0.2439, 0], ["O", "4i", 0.2166, 0, 0.4866], ["O", "8j", 0.1274, 0.1237, 0.7678], ["O", "8j", 0.1427, 0.3817, 0.7508]], "relaxed_in": "r²SCAN", "starting_structure": "a calculated one from the Alexandria database"}, "ground_state": {"method": "r²SCAN", "program": "dft", "energy_above_hull_meV_per_atom": 105, "band_gap_eV": 0.0, "band_gap_with_spin_orbit_eV": 0.0, "magnetic_order": "ferrimagnetic", "kind_of_order_is_decided_in_this_method": false}, "notes_on_the_results": {"notes": ["HSE06's state is the lower of two that were found with the d or f orbitals filled differently, by 13 meV per atom.", "The structure was relaxed as a metal's, since r²SCAN leaves it no gap.", "The remaining notes are on the crystal's structure and ground state.", "The crystal's relaxation began in space group Im-3m with 17 atoms in the primitive cell, and didn't keep that symmetry.", "Against the structure on which the magnetic orders were first compared, the lowest one's relaxation strains the crystal by up to 1.1% and shifts atoms by up to 0.22 Å.", "r²SCAN puts the filled 5f levels of neptunium too high and the empty ones too low, which can close a gap, and then makes its magnetic order unreliable. Such salts are usually insulators, so the real crystal may well have a gap.", "Spin–orbit coupling takes the ground state's density of states at the Fermi level from 0.08 to 0.27 per eV per atom."]}, "run_times": {"this_property": ["HSE06 single point with band energies (17 atoms, 60 k-points, bands at 12 k-points, spin-polarised): 23 min on 16 vCPUs (Intel Xeon).", "HSE06 single point with band energies (17 atoms, 60 k-points, bands at 12 k-points, spin-polarised): 20 min on 32 vCPUs (Intel Xeon).", "PBEsol+U single point, 6 runs (17 atoms, 2×2×2 k-mesh, spin-polarised): 31 to 96 s each on 4 vCPUs (Intel Xeon), summing to 5.8 min.", "PBEsol+U search for the lowest filling of the orbitals (17 atoms, 2×2×2 k-mesh, spin-polarised, light settings): 1.8 min on 4 vCPUs (Intel Xeon).", "Together these used 17 vCPU-hours."]}}